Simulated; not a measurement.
{"formula": "Pr2SiO4Te", "space_group": "Pbcm", "property": "refractive index and optical absorption", "method": {"name": "r²SCAN by independent particles, moved to HSE06's gap, without excitons, local fields, phonons or spin–orbit coupling", "program": "our DFT code"}, "notes": ["If p, d or f levels of Te form a band edge, spin–orbit coupling mixes them, which can brighten a weak or forbidden transition, though not one that parity forbids, and can shrink the spread between polarisations. The 4f electrons of Pr are held in the core, so every transition from or to them is missing, and the real crystal can absorb light below these onsets.", "The onsets share the error of HSE06's gap. In our tests on six semiconductors with 4f electrons in the core, HSE06's gap was narrower than the measured one, mostly an edge of absorption, by 0.35 eV on average and by up to 0.6.", "The remaining notes are on the crystal's structure and ground state.", "Pr is calculated as trivalent, with its 4f electrons held in the core, so their moment and levels are left out. Its PAW file is pslibrary's, regenerated with an added f projector that was set by agreement with VASP.", "Pr's filled 4f level can really lie above the anions' bands, and narrow the gap greatly.", "The gap in r²SCAN is usually too narrow, unless a real 4f level lies inside it.", "The ground state's values with spin–orbit coupling are our DFT code's without it, plus the changes that VASP finds in r²SCAN, since our DFT code can't add it with our PAW files that hold 4f electrons in the core."], "caution": "Some of these results are doubtful; see the notes after them.", "values": {"refractive_index_at_long_wavelengths": 2.35, "electronic_permittivity": 5.54, "refractive_index_at_589_nm": 2.49, "refractive_index_at_589_nm_by_polarisation": {"along a": 2.5, "along b": 2.52, "along c": 2.46}, "birefringence_at_long_wavelengths": 0.043, "birefringence_at_589_nm": 0.058, "abbe_number": 12, "onset_of_direct_absorption_at_1_per_μm_eV": 3.08, "onset_above_band_gap_eV": 0.2, "onset_of_direct_absorption_at_10_per_μm_eV": 3.38, "direct_absorption_at_589_nm_per_μm": 0, "efficiency_of_an_ideal_solar_cell_0.5_μm_thick_by_direct_absorption_percent": 3.6}, "structure": {"cell": {"a": 6.373, "b": 7.293, "c": 11.302}, "sites": [["Pr", "4c", 0.1115, 0.25, 0], ["Pr", "4d", 0.3877, 0.5405, 0.25], ["Si", "4c", 0.6127, 0.25, 0], ["O", "8e", 0.234, 0.5794, 0.0356], ["O", "8e", 0.453, 0.2289, 0.614], ["Te", "4d", 0.0976, 0.9259, 0.25]], "relaxed_in": "r²SCAN", "starting_structure": "a measured one from the Crystallography Open Database"}, "ground_state": {"method": "r²SCAN", "program": "our DFT code", "energy_above_hull_meV_per_atom": 0, "magnetic_order_without_4f_moments": "none"}, "notes_on_the_results": {"notes": ["Every transition is moved up by 0.39 eV, which makes the least direct gap 2.88 eV, as in HSE06. That is also its band gap.", "The transition across r²SCAN's least direct gap, at Γ, is forbidden or nearly so: its Kane energy 2|p|²/m is under 0.01 eV. The first transition at that point whose mean Kane energy is 1 eV or more lies 0.85 eV higher.", "Some polarisation reaches 1 per μm at 3.03 eV, and at 3.46 eV all of them do, a spread of 0.43 eV. By axis, it is first reached at 3.46 eV along a, 3.03 eV along b and 3.20 eV along c.", "Up to 10 eV, the mean ε₂, smoothed, has peaks of 8.8 at 5.1 eV and 4.8 at 8.9 eV.", "Sunlight (AM1.5G) offers 2.6 mA/cm² above the band gap of 2.88 eV, of which a film 500 nm thick on a mirror, with no reflection at its front, absorbs 1.5. With only the radiative loss of a perfect absorber with that gap, a film's efficiency would be 3.6%.", "Spin–orbit coupling, which is left out, narrows the least direct gap by an estimated 0.08 eV, and may move the onsets by as much."], "on_the_method": {"known_error": "We have no test with 4f electrons held in the core, and in our tests on 54 other crystals with direct gaps over 1.2 eV, it missed the refractive index measured below the gap by 3% on average."}}, "run_times": {"this_property": ["Our DFT code, HSE06 single point with band energies (32 atoms, 18 k-points, bands at 5 k-points): 6.7 min on 16 vCPUs (AMD EPYC).", "Our DFT code, r²SCAN single point with independent-particle optics, 2 runs (32 atoms, 36 k-points): 59 s (1 k-point for the optics, 88 empty bands) and 24 min (147 empty bands) on 4 vCPUs (AMD EPYC).", "Together these used 3.4 vCPU-hours."]}}